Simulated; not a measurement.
{"material": "Pm-3m Sr₃SnO(100) on Pm-3m ScPt₃(100)", "family": "joints between two conductors", "design": {"substrate": "ScPt3", "film": "Sr3SnO", "fit": 1}, "method": "One abrupt interface between two stoichiometric slabs in vacuum, at 0 K, with the film strained to the substrate. Indices are on the axes of each space group's standard setting. Each crystal was relaxed beforehand in r²SCAN+rVV10 in VASP. The learned potential PET-MAD ranked its faces and endings, and with D3 chose the arrangement, and but for magnetic metals and some other magnets set the film's thinning and inner displacements and each slab's far face, which DFT holds as they are. r²SCAN+rVV10 in our DFT code (PAW, 480 eV, dipole correction) relaxed up to 6 Å on each side of the interface, and the same atoms of each slab alone, for up to three pairs of endings. The values are those of the pair with the highest work of separation less the cost of its two cuts, which is the potential's less what the bare slabs gain in DFT.", "check_against_measurements": {"summary": "The works were compared with published values for 30 pairs. The 6 pairs of solid elements, whose values rest on estimated surface energies, were 0.27 J/m² off (root mean square), but the 24 of a metal on a carbide, nitride or boride, mostly measured as liquid drops and then raised by 28% (the median by which the solid metals' calculated surface energies exceed their liquids' measured surface tensions), were 1.3 J/m² too high on average, and their differences hardly beat predicting none (1.15 against 1.26 J/m²). The work functions of 41 faces, nearly all of elements, were 0.31 eV off, and 0.11 eV too low on average. Works between other compounds, and the distance, are unchecked. About a fifth of the library was added after this comparison: most of its magnets, ordered alloys and semimetals, every crystal of over 24 atoms, and those with Pr, Nd or a noble gas.", "properties": {"work of separation": {"bar": "missed, with an error in a change of 1.18 J/m², against a bar of 0.45 and 1.44 for predicting no change", "least_change_taken_as_resolved": "1.45 J/m²"}, "contact potential": {"bar": "missed, with an error in a change of 0.41 eV, against a bar of 0.30 and 0.82 for predicting no change", "least_change_taken_as_resolved": "0.45 eV"}}}, "warnings": ["Nothing tests how far the two crystals would react in time, or whether this interface could be grown. Other faces, endings or oxygen contents can give very different values."], "caution": "Some of these results are doubtful; see the notes after them.", "substrate": {"formula": "ScPt3", "space_group": "Pm-3m", "lattice_lengths_A": [3.973, 3.973, 3.973], "face": "(100)", "cells_in_the_ending": 1, "outer_planes_before_relaxing": "Pt₂, ScPt at 2.0 Å", "on_the_relaxed_bare_face": "each element's outermost atom lies at a depth of 0.0 Å for Pt and 1.9 Å for Sc", "bare_work_function_eV": 5.26}, "film": {"formula": "Sr3SnO", "space_group": "Pm-3m", "lattice_lengths_A": [5.131, 5.131, 5.131], "face": "(100)", "cells_in_the_ending": 1, "outer_planes_before_relaxing": "Sr₂O, SrSn at 2.6 Å", "on_the_relaxed_bare_face": "each element's outermost atom lies at a depth of 0.0 Å for Sr, 0.2 Å for O and 2.6 Å for Sn", "note": "The lattice lengths are the unstrained crystal's, and the bare levels the strained film's.", "bare_work_function_eV": 3.01}, "fit": "5 cells of Sr₃SnO(100) on 8 of ScPt₃(100), with [02-1] along [011], in 126.3 Å² and 171 atoms; the film is strained by −2.1% and −2.1% in the plane and +1.5% along its normal", "values": {"work_of_separation_J_per_m2": 2.46, "shortest_distance_across_A": 2.9, "contact_potential_eV": -2.25}, "standard_errors": {"work_of_separation_J_per_m2": 0.03, "contact_potential_eV": 0.19, "shortest_distance_across_A": 0.13}, "definitions": {"work_of_separation_J_per_m2": "The energy to part the interface into two relaxed slabs, with the film still strained.", "shortest_distance_across_A": "The shortest distance between an atom of the substrate and one of the film.", "contact_potential_eV": "The film's work function less the substrate's, on the bare faces that join.", "standard_errors": "Rough allowances for tied endings, a field in a slab, charge in r²SCAN's bands or a semimetal's gap on the k-mesh. They aren't statistical, and leave out the method's own error."}, "search": ["the learned potential PET-MAD, with D3's dispersion, relaxed 32 placings of 4 pairs of endings, and has a work of separation of 2.52 J/m² for this one", "ScPt₃ ends, before relaxing and in one cell of its face, in Pt₂, ScPt at 2.0 Å", "Sr₃SnO ends, before relaxing and in one cell of its face, in Sr₂O, SrSn at 2.6 Å"], "other_endings": ["in the same DFT with Sr₃SnO ending in SrSn, Sr₂O at 2.6 Å, which ranks 0.05 J/m² behind: contact potential −1.87 eV and work of separation 2.41 J/m², with a bare work function of 3.39 eV for Sr₃SnO and Sn–Pt nearest across (its joined cell's furthest atom, of Sn, moved 0.40 Å)", "in the same DFT with ScPt₃ ending in ScPt, Pt₂ at 2.0 Å and Sr₃SnO ending in SrSn, Sr₂O at 2.6 Å, which ranks 0.51 J/m² behind: contact potential −1.26 eV and work of separation 1.93 J/m², with a bare work function of 4.66 eV for ScPt₃, a bare work function of 3.39 eV for Sr₃SnO and Sn–Pt nearest across (its joined cell's furthest atom, of Sn, moved 0.42 Å)", "another pair of endings ties with the first, in this ranking or in the potential's alone, so its values could have come first"], "bonding": "shortest distance across 2.90 Å (Sr–Pt, the film's atom first); contacts within 1.17 times their covalent radii and 0.7 Å of both atoms' shortest: Sr–Pt 19.8 per nm² at 2.90–3.61 Å", "structure": {"cell_A": [[7.947, 7.947, 0.0], [-7.947, 7.947, 0.0], [0.0, 0.0, 40.32]], "symbols": "Sc Pt Pt Pt Sc Pt Pt Pt Sc Pt Pt Pt Sc Pt Pt Pt Sc Pt Pt Pt Sc Pt Pt Pt Sc Pt Pt Pt Sc Pt Pt Pt Sc Pt Pt Pt Sc Pt Pt Pt Sc Pt Pt Pt Sc Pt Pt Pt Sc Pt Pt Pt Sc Pt Pt Pt Sc Pt Pt Pt Sc Pt Pt Pt Sc Pt Pt Pt Sc Pt Pt Pt Sc Pt Pt Pt Sc Pt Pt Pt Sc Pt Pt Pt Sc Pt Pt Pt Sc Pt Pt Pt Sc Pt Pt Pt Sr Sn Sr Sr O Sr Sn Sr Sr O Sr Sn Sr Sr O Sr Sn Sr Sr O Sr Sn Sr Sr O Sr Sn Sr Sr O Sr Sn Sr Sr O Sr Sn Sr Sr O Sr Sn Sr Sr O Sr Sn Sr Sr O Sr Sn Sr Sr O Sr Sn Sr Sr O Sr Sn Sr Sr O Sr Sn Sr Sr O Sr Sn Sr Sr O", "substrate_atoms": 96, "positions_from_the_learned_potential_A": [[3.97, 11.92, 7.12], [-1.99, 5.96, 7.2], [-3.97, 5.96, 9.14], [-1.99, 3.97, 9.14], [3.97, 11.92, 11.14], [-1.99, 5.96, 11.14], [-3.97, 5.95, 13.1], [-1.99, 3.97, 13.1], [3.96, 11.91, 15.19], [-1.99, 5.93, 15.06], [-3.96, 5.99, 17.09], [-1.98, 3.97, 17.03], [-3.97, 7.95, 7.12], [-1.99, 9.93, 7.2], [-3.97, 9.93, 9.14], [-1.99, 7.95, 9.14], [-3.98, 7.95, 11.14], [-1.99, 9.93, 11.14], [-3.98, 9.94, 13.1], [-1.99, 7.94, 13.1], [-3.98, 7.95, 15.11], [-2.02, 9.94, 15.06], [-3.96, 9.92, 17.05], [-1.98, 7.91, 16.94], [0.0, 15.89, 7.12], [1.98, 1.99, 7.2], [0.0, 1.99, 9.14], [-5.96, 7.95, 9.14], [7.94, 7.95, 11.14], [1.99, 1.99, 11.14], [-0.0, 2.0, 13.09], [-5.95, 7.95, 13.09], [0.01, 0.01, 15.04], [2.0, 2.03, 15.08], [-0.03, 1.96, 16.94], [-6.0, 7.98, 16.96], [0.0, 3.97, 7.12], [1.98, 5.96, 7.2], [0.0, 5.96, 9.14], [1.99, 3.97, 9.14], [-0.0, 3.97, 11.14], [1.99, 5.96, 11.14], [0.01, 5.96, 13.1], [2.0, 3.98, 13.1], [0.0, 3.98, 15.11], [2.02, 5.95, 15.08], [0.02, 5.98, 16.95], [1.94, 3.98, 17.14], [0.0, 7.95, 7.12], [1.98, 9.93, 7.2], [0.0, 9.93, 9.14], [1.99, 7.95, 9.14], [-0.0, 7.95, 11.14], [1.99, 9.93, 11.14], [-0.01, 9.94, 13.1], [1.99, 7.96, 13.1], [0.01, 7.95, 15.06], [1.99, 9.97, 15.08], [-0.04, 9.93, 16.97], [1.97, 7.97, 16.98], [0.0, 11.92, 7.12], [1.98, 13.91, 7.2], [0.0, 13.91, 9.14], [1.99, 11.92, 9.14], [-0.0, 11.92, 11.14], [-5.96, 5.96, 11.14], [0.0, 13.9, 13.1], [1.99, 11.92, 13.1], [0.02, 11.92, 15.11], [-5.92, 5.95, 15.07], [0.03, 13.96, 16.94], [1.98, 11.92, 17.07], [-3.97, 11.92, 7.12], [5.96, 5.96, 7.2], [3.97, 5.96, 9.14], [-1.99, 11.92, 9.14], [3.97, 3.97, 11.14], [5.96, 5.96, 11.14], [3.98, 5.96, 13.1], [-1.99, 11.92, 13.1], [-3.98, 11.91, 15.18], [-2.0, 13.87, 15.06], [3.98, 5.96, 17.04], [-1.93, 11.92, 17.08], [3.97, 7.95, 7.12], [5.96, 9.93, 7.2], [3.97, 9.93, 9.14], [5.96, 7.95, 9.14], [3.97, 7.95, 11.14], [-1.99, 1.99, 11.14], [3.97, 9.94, 13.1], [5.95, 7.94, 13.09], [3.96, 7.94, 15.11], [5.91, 9.94, 15.06], [3.97, 9.87, 17.12], [5.99, 7.92, 16.92], [0.14, 7.83, 33.2], [-1.45, 11.01, 32.81], [0.93, 10.21, 30.36], [-2.25, 8.63, 30.36], [0.14, 7.83, 30.35], [0.14, 7.83, 27.7], [-1.45, 11.01, 27.7], [0.94, 10.21, 25.1], [-2.24, 8.62, 25.1], [0.14, 7.83, 25.1], [0.14, 7.83, 22.47], [-1.44, 11.01, 22.48], [1.06, 10.15, 19.74], [-2.21, 8.73, 19.77], [0.14, 7.83, 20.13], [4.9, 6.24, 33.2], [3.31, 9.42, 32.81], [5.7, 8.62, 30.36], [2.52, 7.04, 30.36], [4.9, 6.24, 30.35], [4.91, 6.24, 27.7], [3.32, 9.42, 27.7], [5.7, 8.62, 25.1], [2.52, 7.03, 25.1], [4.91, 6.24, 25.1], [4.9, 6.21, 22.44], [3.33, 9.41, 22.48], [5.68, 8.68, 19.75], [2.48, 6.96, 19.77], [4.86, 6.25, 20.08], [-1.45, 3.06, 33.2], [-3.04, 6.24, 32.81], [-0.66, 5.44, 30.36], [-3.84, 3.86, 30.36], [-1.45, 3.06, 30.35], [-1.45, 3.06, 27.7], [-3.04, 6.24, 27.7], [-0.65, 5.44, 25.1], [-3.83, 3.85, 25.1], [-1.45, 3.06, 25.1], [-1.47, 3.07, 22.44], [-3.04, 6.25, 22.47], [-0.72, 5.46, 19.77], [-3.83, 3.88, 19.58], [-1.45, 3.09, 20.09], [-4.63, 9.42, 33.2], [1.72, 4.65, 32.81], [-3.84, 11.8, 30.36], [0.93, 2.27, 30.36], [-4.63, 9.42, 30.35], [-4.63, 9.42, 27.7], [1.73, 4.65, 27.7], [-3.83, 11.8, 25.1], [0.94, 2.26, 25.1], [-4.63, 9.42, 25.1], [-4.61, 9.44, 22.44], [1.72, 4.65, 22.48], [-3.88, 11.83, 19.58], [0.99, 2.27, 19.73], [-4.6, 9.43, 20.07], [1.73, 12.59, 33.2], [-7.81, 7.83, 32.81], [-5.43, 7.03, 30.36], [-0.66, 13.39, 30.36], [1.73, 12.6, 30.35], [1.73, 12.6, 27.7], [-7.81, 7.83, 27.7], [-5.42, 7.03, 25.1], [-0.65, 13.39, 25.1], [1.73, 12.6, 25.1], [1.75, 12.58, 22.44], [-7.8, 7.82, 22.45], [-5.42, 6.99, 19.73], [-0.72, 13.33, 19.74], [1.72, 12.56, 20.06]], "relaxed_positions_A": [[3.97, 11.92, 7.12], [-1.99, 5.96, 7.2], [-3.97, 5.96, 9.14], [-1.99, 3.97, 9.14], [3.97, 11.92, 11.14], [-1.99, 5.96, 11.14], [-3.97, 5.96, 13.12], [-2.0, 3.97, 13.12], [3.96, 11.91, 15.17], [-1.99, 5.94, 15.1], [-3.95, 5.99, 17.11], [-1.99, 3.96, 17.04], [-3.97, 7.95, 7.12], [-1.99, 9.93, 7.2], [-3.97, 9.93, 9.14], [-1.99, 7.95, 9.14], [-3.98, 7.95, 11.14], [-1.99, 9.93, 11.14], [-3.98, 9.94, 13.12], [-1.99, 7.94, 13.11], [-3.98, 7.96, 15.11], [-2.01, 9.93, 15.11], [-3.99, 9.92, 17.06], [-1.98, 7.93, 16.97], [0.0, 15.89, 7.12], [1.98, 1.99, 7.2], [0.0, 1.99, 9.14], [-5.96, 7.95, 9.14], [7.94, 7.95, 11.14], [1.99, 1.99, 11.14], [-0.0, 1.99, 13.11], [-5.96, 7.95, 13.11], [0.0, 0.01, 15.05], [1.98, 2.03, 15.12], [-0.04, 1.96, 16.98], [-6.01, 7.98, 17.0], [0.0, 3.97, 7.12], [1.98, 5.96, 7.2], [0.0, 5.96, 9.14], [1.99, 3.97, 9.14], [-0.0, 3.97, 11.14], [1.99, 5.96, 11.14], [0.01, 5.95, 13.11], [1.99, 3.98, 13.12], [-0.0, 3.98, 15.11], [2.01, 5.95, 15.11], [0.01, 5.97, 16.97], [1.95, 3.99, 17.15], [0.0, 7.95, 7.12], [1.98, 9.93, 7.2], [0.0, 9.93, 9.14], [1.99, 7.95, 9.14], [-0.0, 7.95, 11.14], [1.99, 9.93, 11.14], [-0.0, 9.94, 13.12], [1.99, 7.95, 13.11], [0.01, 7.95, 15.06], [1.99, 9.96, 15.13], [-0.02, 9.93, 17.0], [1.98, 7.96, 17.0], [0.0, 11.92, 7.12], [1.98, 13.91, 7.2], [0.0, 13.91, 9.14], [1.99, 11.92, 9.14], [-0.0, 11.92, 11.14], [-5.96, 5.96, 11.14], [0.01, 13.9, 13.11], [1.99, 11.92, 13.12], [0.02, 11.92, 15.12], [-5.92, 5.96, 15.12], [0.02, 13.96, 16.99], [1.99, 11.94, 17.08], [-3.97, 11.92, 7.12], [5.96, 5.96, 7.2], [3.97, 5.96, 9.14], [-1.99, 11.92, 9.14], [3.97, 3.97, 11.14], [5.96, 5.96, 11.14], [3.98, 5.95, 13.12], [-1.99, 11.92, 13.12], [-3.98, 11.91, 15.17], [-1.99, 13.87, 15.11], [3.99, 5.94, 17.05], [-1.94, 11.91, 17.1], [3.97, 7.95, 7.12], [5.96, 9.93, 7.2], [3.97, 9.93, 9.14], [5.96, 7.95, 9.14], [3.97, 7.95, 11.14], [-1.99, 1.99, 11.14], [3.97, 9.93, 13.12], [5.95, 7.94, 13.11], [3.96, 7.94, 15.11], [5.91, 9.94, 15.11], [3.96, 9.87, 17.14], [5.98, 7.92, 16.96], [0.14, 7.82, 33.18], [-1.45, 11.01, 32.8], [0.93, 10.21, 30.34], [-2.25, 8.62, 30.34], [0.14, 7.83, 30.34], [0.14, 7.82, 27.69], [-1.45, 11.0, 27.69], [0.94, 10.21, 25.08], [-2.24, 8.62, 25.08], [0.14, 7.82, 25.08], [0.14, 7.83, 22.46], [-1.44, 11.01, 22.48], [1.06, 10.15, 19.72], [-2.2, 8.73, 19.75], [0.14, 7.82, 20.15], [4.9, 6.23, 33.18], [3.31, 9.42, 32.8], [5.7, 8.62, 30.34], [2.52, 7.03, 30.34], [4.9, 6.24, 30.34], [4.91, 6.24, 27.69], [3.32, 9.41, 27.69], [5.7, 8.62, 25.08], [2.53, 7.03, 25.08], [4.91, 6.24, 25.08], [4.9, 6.22, 22.44], [3.33, 9.41, 22.48], [5.67, 8.67, 19.75], [2.49, 6.95, 19.74], [4.87, 6.25, 20.12], [-1.45, 3.06, 33.18], [-3.04, 6.24, 32.8], [-0.66, 5.44, 30.34], [-3.84, 3.86, 30.34], [-1.45, 3.06, 30.34], [-1.45, 3.06, 27.69], [-3.04, 6.24, 27.69], [-0.65, 5.44, 25.08], [-3.83, 3.85, 25.08], [-1.45, 3.06, 25.08], [-1.47, 3.07, 22.44], [-3.04, 6.25, 22.47], [-0.71, 5.46, 19.75], [-3.83, 3.88, 19.55], [-1.44, 3.09, 20.12], [-4.63, 9.41, 33.18], [1.73, 4.65, 32.8], [-3.84, 11.8, 30.34], [0.93, 2.27, 30.34], [-4.63, 9.42, 30.34], [-4.63, 9.41, 27.69], [1.73, 4.65, 27.69], [-3.83, 11.8, 25.08], [0.94, 2.26, 25.08], [-4.63, 9.41, 25.08], [-4.62, 9.44, 22.43], [1.72, 4.64, 22.48], [-3.87, 11.83, 19.55], [0.99, 2.28, 19.72], [-4.59, 9.42, 20.1], [1.73, 12.59, 33.18], [-7.81, 7.83, 32.8], [-5.43, 7.03, 30.34], [-0.66, 13.39, 30.34], [1.73, 12.59, 30.34], [1.73, 12.59, 27.69], [-7.81, 7.82, 27.69], [-5.42, 7.03, 25.08], [-0.65, 13.39, 25.08], [1.73, 12.59, 25.08], [1.75, 12.58, 22.43], [-7.8, 7.82, 22.44], [-5.41, 6.99, 19.72], [-0.71, 13.31, 19.73], [1.73, 12.55, 20.09]], "largest_force_eV_per_A": 0.016}, "notes_on_the_results": {"warnings": ["Sr₃SnO has few states at its Fermi level, which its faces, strain or doping can therefore move, and it's calculated without spin–orbit coupling."]}, "run_times": ["structure search with the learned potential PET-MAD and D3 (171 atoms): 314 s on 16 vCPUs (AMD EPYC).", "r²SCAN+rVV10 relaxation of a slab in our DFT code, 3 runs (75 to 171 atoms): 258 to 4,643 s each on 16 vCPUs (AMD EPYC).", "r²SCAN+rVV10 single point of a slab in our DFT code (171 atoms): 1,048 s on 60 vCPUs (AMD EPYC).", "r²SCAN+rVV10 relaxation of a slab in our DFT code, 4 runs (96 to 171 atoms): 102 to 967 s each on 16 vCPUs (AMD EPYC).", "r²SCAN+rVV10 single point of a slab in our DFT code, 2 runs (96 atoms): 56 to 172 s each on 16 vCPUs (AMD EPYC).", "r²SCAN+rVV10 single point of a slab in our DFT code, 2 runs (75 atoms): 466 to 620 s each on 16 vCPUs (AMD EPYC).", "r²SCAN+rVV10 single point of a slab in our DFT code, 2 runs (171 atoms): 398 to 578 s each on 60 vCPUs (AMD EPYC, Intel Xeon)."]}